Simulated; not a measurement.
{"material": "amorphous SiO₂/largely crystalline HfO₂ with an oxide layer of 75% Ta and 25% Zr", "family": "dipole layers between amorphous silica and largely crystalline hafnia", "design": {"dopant": "Zr", "codopant": "Ta", "share": 75}, "added_cations_1e14_per_cm2": {"Ta": 5.44, "Zr": 1.81}, "method": "Learned potentials made this structure. NEP89 quenched the two films, and PET-MAD relaxed them, and then, with every mass set to 25 u, melted the middle of the stack at 5000 K, held it at 3200 K for 4.5 ps, cooled it to 1400 K in 9 ps and then to 100 K, and relaxed it. r²SCAN at 500 eV (PAW, Γ point, dipole correction) then relaxed it for up to 12 steps, towards 0.12 eV/Å. Atoms tagged 0 stayed where the potentials put them, and those tagged 2 moved as one body. The undoped stacks' and crystalline oxides' values were calculated beforehand in the DFT code, with the same PAW files. A threshold shift is the vacuum step of a blank, which is the same stack with a layer of HfO₂, less this stack's.", "check_against_measurements": "This method missed its check: for six elements, differences between mean shifts were 0.32 V off, where 0.25 was allowed and predicting no change gives 0.44. That supports a large change's direction, and not its size. The other quantities are unchecked. No measured shift was compared for Zr.", "limits": "There is no silicon channel, gate metal or fixed charge, and the layer was put at the interface by hand. The potentials have no explicit long-range electrostatics. PET-MAD's energies favour large dipoles more than r²SCAN's do, so it probably exaggerates differences between layers. The slab's free faces can set its gap. The melt's height is fixed by an assumed volume for each oxide, which the added thickness mostly repeats.", "note": "This is one small glass. Its step scatters from glass to glass by 0.6 to 1.2 V, depending on the layer, so only the mean of many is a prediction. A state's shares are as the DFT code divides it among the atoms, and another division would give other shares.", "zero_of_the_shifts": "The blank only adds HfO₂ to HfO₂, which should shift nothing, yet its vacuum step lies 0.26 ± 0.05 V from that of the stack with no layer, for an unknown cause. So the zero of these shifts is unsure by about that much, and those from the blank were mostly more negative than the measured ones. This layer's mean shift is negative from the blank and positive from the stack with no layer, so the calculation doesn't show which way it moves a threshold.", "threshold_shift_of_all_cells_V": {"mean": -0.092, "standard_error": 0.071, "cells": 126, "mean_from_the_stack_with_no_layer": 0.18}, "r2SCAN": {"vacuum_step_hafnia_less_silica_eV": -1.929, "slab_gap_eV": 4.316, "highest_filled_state_shares": {"O": 0.96, "Si": 0.0, "Hf": 0.02, "Ta": 0.01, "Zr": 0.01}, "lowest_empty_state_shares": {"O": 0.35, "Si": 0.0, "Hf": 0.19, "Ta": 0.42, "Zr": 0.05}, "threshold_shift_V": 0.639, "largest_force_left_eV_per_angstrom": 0.866, "dopants": {"Ta": {"effective_coordination_number": 4.76, "oxygen_bond_angstrom": 1.92, "share_of_its_oxygens_on_Si": 0.31, "share_of_its_oxygens_on_Hf": 0.38}, "Zr": {"effective_coordination_number": 5.41, "oxygen_bond_angstrom": 2.114, "share_of_its_oxygens_on_Si": 0.08, "share_of_its_oxygens_on_Hf": 0.5}}, "Si_O_Si_bridges": 43, "oxygens_on_one_Si": 10, "O_O_bonds": 0}, "structure_from_the_learned_potentials": {"cell_angstrom": [10.5, 10.5, 30.0], "elements": "O O O Si O Si Si Si Si O O O Si O O Si O O Si O Si O O Si O Si O Si O Si O O O O O Si O O Si O Si O O O O O O Si O O O O O O O Si O Si Si Si Si O Si O O O O O Si O O O O Hf O Hf Hf O O O O O O O O O Hf Hf O O O Hf O Hf O O O O Hf O Hf O O O Hf O Hf Hf O O O O Hf Hf Hf O Hf Hf O Hf O O O Hf Hf Hf O O O Hf O Hf O O O O O O O O Hf O O O Ta O Ta O O Ta O O O O O O O O O O O O O Ta Ta Zr O Zr Ta O O", "tags": "101001111001011111000011000010001111110101010010000100011110101101010100221221221222211121211122222122112111212212211112111122121221112121111222111111111111111111111111111", "positions_angstrom": [[3.837, 7.87, 10.463], [8.64, 5.703, 7.744], [2.428, 9.91, 9.328], [5.654, 4.928, 6.935], [6.681, 10.021, 9.044], [5.952, 0.956, 9.32], [0.055, 9.475, 13.679], [0.96, 7.194, 11.788], [10.473, 5.299, 9.975], [6.353, 4.644, 8.381], [8.553, 8.902, 7.626], [7.101, 4.752, 14.26], [1.719, 0.686, 8.725], [8.112, 1.388, 12.117], [7.69, 6.528, 12.328], [8.896, 0.023, 11.661], [4.632, 0.833, 10.3], [0.323, 4.67, 16.011], [2.967, 1.622, 6.156], [2.766, 3.223, 5.845], [8.082, 9.222, 9.124], [2.188, 3.916, 8.214], [7.779, 7.892, 10.024], [2.1, 3.307, 9.727], [8.873, 7.211, 5.597], [7.969, 4.474, 8.591], [9.904, 9.843, 5.585], [2.728, 4.519, 6.799], [10.274, 6.248, 11.264], [0.227, 0.651, 6.126], [0.451, 7.987, 6.967], [4.494, 1.259, 5.663], [7.246, 4.002, 11.812], [9.042, 10.222, 10.048], [8.984, 4.605, 9.847], [2.582, 8.345, 9.587], [1.426, 1.822, 9.805], [5.809, 8.207, 11.942], [8.563, 2.838, 6.203], [3.519, 3.185, 10.527], [8.208, 5.837, 6.174], [6.895, 2.082, 10.032], [2.876, 1.287, 7.75], [4.323, 3.074, 18.869], [8.455, 3.114, 7.817], [5.592, 3.574, 6.069], [2.358, 6.482, 12.202], [9.53, 8.482, 6.413], [0.432, 0.506, 7.742], [6.58, 5.996, 6.126], [1.726, 0.815, 5.464], [1.256, 8.116, 10.491], [4.114, 5.325, 7.06], [0.811, 6.047, 8.753], [7.326, 1.817, 5.788], [7.355, 7.942, 11.616], [2.966, 1.603, 12.564], [4.103, 1.938, 11.428], [2.869, 1.903, 14.187], [1.43, 6.865, 7.501], [6.969, 2.431, 11.611], [1.761, 5.754, 6.35], [6.799, 5.244, 12.76], [1.027, 4.198, 10.509], [8.563, 4.352, 5.518], [1.397, 2.079, 14.933], [5.712, 1.647, 7.902], [3.57, 8.522, 13.532], [5.797, 2.002, 6.331], [8.108, 9.226, 12.24], [2.737, 7.598, 8.131], [9.898, 2.016, 5.822], [8.268, 3.074, 22.722], [9.742, 10.073, 24.107], [3.308, 8.845, 16.706], [9.743, 3.073, 24.107], [1.904, 8.322, 23.004], [6.819, 8.33, 20.912], [0.538, 4.821, 24.475], [3.017, 6.572, 22.719], [1.858, 2.855, 19.019], [5.738, 6.574, 22.526], [8.596, 1.324, 24.536], [3.345, 4.823, 24.534], [8.266, 6.576, 22.723], [3.186, 1.43, 17.189], [5.619, 3.083, 20.416], [2.945, 8.457, 18.684], [0.537, 8.323, 24.478], [6.679, 6.607, 18.998], [5.737, 10.073, 22.526], [5.73, 10.174, 20.333], [8.424, 5.057, 17.133], [0.566, 6.68, 20.267], [0.491, 3.072, 22.519], [5.786, 1.322, 24.482], [3.02, 3.073, 22.719], [8.597, 8.325, 24.536], [4.491, 3.072, 24.109], [6.974, 1.408, 20.764], [7.155, 1.324, 23.011], [3.344, 1.324, 24.532], [0.964, 7.346, 15.832], [2.019, 10.282, 18.99], [7.156, 4.824, 23.009], [7.357, 10.038, 18.993], [5.256, 6.648, 20.421], [0.607, 10.033, 20.462], [0.488, 10.072, 22.52], [4.34, 4.819, 20.627], [0.489, 6.573, 22.52], [8.598, 4.826, 24.535], [8.093, 8.146, 19.292], [7.153, 8.324, 23.012], [1.907, 4.821, 23.004], [1.72, 1.295, 20.943], [2.919, 4.65, 19.093], [8.098, 9.536, 16.181], [10.314, 0.031, 12.458], [4.488, 10.072, 24.11], [1.778, 8.284, 20.876], [4.403, 1.292, 20.643], [1.582, 4.842, 20.871], [7.955, 4.893, 19.141], [1.905, 1.323, 23.003], [9.742, 6.573, 24.107], [9.68, 8.614, 20.418], [5.786, 4.822, 24.48], [7.076, 3.073, 18.708], [4.489, 6.572, 24.11], [5.741, 3.072, 22.525], [8.332, 1.433, 18.841], [9.296, 6.436, 19.299], [8.738, 8.011, 17.292], [3.344, 8.323, 24.532], [4.414, 8.578, 20.176], [0.537, 1.324, 24.475], [2.845, 4.528, 17.044], [0.955, 5.391, 18.621], [6.814, 4.803, 20.863], [0.404, 2.948, 20.393], [3.016, 10.073, 22.72], [8.266, 10.074, 22.723], [5.785, 8.323, 24.485], [3.172, 1.412, 19.084], [9.802, 1.107, 20.15], [4.154, 7.288, 12.259], [10.005, 2.586, 17.921], [1.044, 7.796, 18.527], [3.868, 4.816, 15.608], [6.122, 9.779, 16.058], [4.767, 0.112, 18.463], [1.386, 9.754, 14.573], [0.382, 8.004, 13.053], [9.269, 9.442, 14.645], [5.481, 2.232, 12.261], [6.002, 2.113, 16.269], [3.652, 6.564, 18.937], [3.367, 6.48, 14.963], [5.208, 5.696, 12.642], [3.863, 0.774, 14.833], [5.52, 4.912, 16.408], [3.579, 3.375, 14.419], [2.459, 8.257, 15.156], [0.03, 2.88, 16.119], [10.376, 6.344, 17.196], [9.287, 3.968, 20.246], [7.23, 3.86, 15.98], [4.867, 0.681, 16.448], [8.901, 2.765, 15.318], [8.729, 0.576, 17.096]]}, "structure_after_r2SCAN": {"cell_angstrom": [10.5, 10.5, 30.0], "elements": "O O O Si O Si Si Si Si O O O Si O O Si O O Si O Si O O Si O Si O Si O Si O O O O O Si O O Si O Si O O O O O O Si O O O O O O O Si O Si Si Si Si O Si O O O O O Si O O O O Hf O Hf Hf O O O O O O O O O Hf Hf O O O Hf O Hf O O O O Hf O Hf O O O Hf O Hf Hf O O O O Hf Hf Hf O Hf Hf O Hf O O O Hf Hf Hf O O O Hf O Hf O O O O O O O O Hf O O O Ta O Ta O O Ta O O O O O O O O O O O O O Ta Ta Zr O Zr Ta O O", "tags": "101001111001011111000011000010001111110101010010000100011110101101010100221221221222211121211122222122112111212212211112111122121221112121111222111111111111111111111111111", "positions_angstrom": [[3.972, 7.861, 10.394], [8.64, 5.703, 7.744], [2.451, 9.914, 9.324], [5.654, 4.928, 6.935], [6.681, 10.021, 9.044], [6.0, 0.97, 9.31], [0.418, 9.604, 13.566], [1.12, 7.178, 11.824], [10.506, 5.31, 10.0], [6.353, 4.644, 8.381], [8.553, 8.902, 7.626], [6.869, 4.728, 14.253], [1.719, 0.686, 8.725], [8.21, 1.271, 12.116], [7.86, 6.442, 12.363], [9.063, -0.042, 11.631], [4.689, 0.877, 10.29], [0.95, 4.939, 15.857], [2.967, 1.622, 6.156], [2.766, 3.223, 5.845], [8.082, 9.222, 9.124], [2.188, 3.916, 8.214], [7.878, 7.867, 10.018], [2.131, 3.308, 9.718], [8.873, 7.211, 5.597], [7.969, 4.474, 8.591], [9.904, 9.843, 5.585], [2.728, 4.519, 6.799], [10.406, 6.244, 11.324], [0.227, 0.651, 6.126], [0.451, 7.987, 6.967], [4.494, 1.259, 5.663], [7.485, 3.913, 11.858], [9.083, 10.207, 10.01], [8.997, 4.652, 9.849], [2.668, 8.354, 9.574], [1.467, 1.818, 9.82], [6.026, 8.163, 11.923], [8.563, 2.838, 6.203], [3.595, 3.236, 10.442], [8.208, 5.837, 6.174], [7.018, 2.048, 10.006], [2.876, 1.287, 7.75], [5.062, 3.432, 18.658], [8.455, 3.114, 7.817], [5.592, 3.574, 6.069], [2.531, 6.487, 12.239], [9.53, 8.482, 6.413], [0.432, 0.506, 7.742], [6.58, 5.996, 6.126], [1.726, 0.815, 5.464], [1.39, 8.087, 10.519], [4.114, 5.325, 7.06], [0.811, 6.047, 8.753], [7.326, 1.817, 5.788], [7.57, 7.864, 11.634], [3.152, 1.836, 12.58], [4.228, 2.04, 11.369], [3.357, 2.178, 14.172], [1.43, 6.865, 7.501], [7.135, 2.37, 11.589], [1.761, 5.754, 6.35], [6.893, 5.172, 12.68], [1.054, 4.188, 10.508], [8.563, 4.352, 5.518], [1.915, 2.312, 14.947], [5.712, 1.647, 7.902], [3.773, 8.793, 13.176], [5.797, 2.002, 6.331], [8.397, 9.107, 12.251], [2.737, 7.598, 8.131], [9.898, 2.016, 5.822], [9.088, 3.494, 22.508], [10.562, 10.493, 23.893], [4.009, 9.272, 16.461], [10.564, 3.493, 23.893], [2.724, 8.743, 22.79], [7.656, 8.785, 20.722], [1.358, 5.241, 24.26], [3.838, 6.993, 22.505], [2.62, 3.264, 18.754], [6.559, 6.995, 22.311], [9.417, 1.745, 24.321], [4.165, 5.243, 24.319], [9.086, 6.996, 22.509], [3.888, 1.756, 17.041], [6.372, 3.489, 20.194], [3.779, 8.895, 18.501], [1.357, 8.744, 24.264], [7.477, 7.03, 18.831], [6.558, 10.494, 22.312], [6.535, 10.538, 20.103], [9.092, 5.448, 16.948], [1.414, 7.101, 20.031], [1.311, 3.493, 22.305], [6.606, 1.743, 24.268], [3.84, 3.494, 22.505], [9.417, 8.746, 24.322], [5.312, 3.492, 23.895], [7.782, 1.811, 20.519], [7.975, 1.745, 22.797], [4.164, 1.744, 24.318], [1.722, 7.533, 15.621], [2.753, 10.663, 18.789], [7.976, 5.244, 22.795], [8.168, 10.406, 18.706], [6.035, 7.016, 20.224], [1.398, 10.434, 20.266], [1.308, 10.492, 22.306], [5.11, 5.19, 20.374], [1.309, 6.994, 22.306], [9.418, 5.246, 24.32], [8.928, 8.511, 19.142], [7.973, 8.745, 22.798], [2.727, 5.242, 22.79], [2.56, 1.739, 20.701], [3.703, 5.06, 18.761], [8.741, 9.977, 16.232], [10.553, 0.056, 12.286], [5.308, 10.493, 23.896], [2.619, 8.715, 20.664], [5.224, 1.672, 20.428], [2.385, 5.244, 20.641], [8.718, 5.292, 18.938], [2.726, 1.744, 22.789], [10.562, 6.994, 23.893], [10.536, 8.972, 20.224], [6.606, 5.243, 24.265], [7.774, 3.49, 18.415], [5.309, 6.992, 23.895], [6.561, 3.493, 22.311], [9.129, 1.906, 18.711], [10.089, 6.767, 19.183], [9.568, 8.42, 17.188], [4.164, 8.743, 24.317], [5.23, 8.945, 20.052], [1.357, 1.744, 24.261], [3.575, 5.061, 16.704], [1.691, 5.72, 18.418], [7.573, 5.211, 20.656], [1.189, 3.396, 20.147], [3.836, 10.494, 22.506], [9.086, 10.494, 22.509], [6.605, 8.743, 24.27], [3.904, 1.802, 18.938], [10.626, 1.484, 19.963], [4.338, 7.291, 12.173], [10.704, 3.061, 17.85], [1.894, 8.141, 18.315], [4.757, 5.173, 15.349], [6.781, 10.025, 15.983], [5.406, 0.321, 18.309], [1.787, 9.947, 14.398], [0.596, 8.076, 13.058], [9.684, 9.732, 14.587], [5.624, 2.279, 12.184], [6.57, 2.317, 16.124], [4.44, 6.982, 18.755], [4.211, 6.856, 14.672], [5.351, 5.614, 12.389], [4.364, 0.966, 14.674], [6.154, 5.26, 16.651], [4.146, 3.607, 14.407], [3.06, 8.613, 14.952], [0.522, 3.184, 15.981], [11.088, 6.638, 16.99], [9.928, 4.163, 20.025], [7.721, 4.077, 16.029], [5.43, 0.865, 16.251], [9.389, 3.257, 15.141], [9.495, 1.147, 16.878]]}, "run_times": ["melt and quench of 2 cells with the learned potential PET-MAD, 64 runs (171 atoms): 2,105 to 7,622 s each on 4 vCPUs (AMD EPYC, Intel Xeon).", "r²SCAN relaxation, 127 runs (171 atoms): 131 to 678 s each on 16 vCPUs (AMD EPYC, Intel Xeon).", "HSE06 single point, 4 runs (171 atoms): 549 to 724 s each on 16 vCPUs (AMD EPYC)."]}